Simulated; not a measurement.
{"formula": "TaC", "space_group": "Fm-3m", "property": "core-level shift in X-ray photoemission", "of": {"line": "C 1s", "reference": "graphite, in space group 194"}, "method": {"name": "r²SCAN without spin–orbit coupling, with a core electron lifted to the Fermi level on one atom in a supercell of 32 atoms, and the valence electrons relaxed (ΔSCF). Our own script subtracts the reference crystal's result", "program": "VASP 6.6.1", "known_error": "In our tests on 43 lines of metals it missed the measured shifts by 0.3 eV on average, and Pd's and Pt's in intermetallics were about 0.6 too high."}, "notes": ["A positive shift is a higher binding energy than the reference's. The initial-state part is from the level's depth in the ground state, and the screening part is positive where the hole is screened less well than in the reference. Satellites, vibrations and surfaces are left out.", "The level's depth is from the crystal's own cell, and the screening part from two runs of the supercell with the same settings, with the hole and without. There the hole's atom is a species of its own, and the others may have softer PAW files.", "The reference was calculated at its measured structure."], "values": {"binding_energy_from_the_fermi_level_eV": 282.87, "binding_energy_shift_eV": -1.53, "initial_state_part_eV": -0.22, "screening_part_eV": -1.31, "counted_from": "the Fermi level", "reference_counted_from": "the Fermi level"}, "structure": {"cell": {"a": 4.462}, "sites": [["Ta", "4a", 0, 0, 0], ["C", "4b", 0.5, 0.5, 0.5]], "relaxed_in": "r²SCAN", "starting_structure": "a measured one from the Crystallography Open Database"}, "ground_state": {"method": "r²SCAN", "program": "our DFT code", "energy_above_hull_meV_per_atom": 0, "magnetic_order": "none"}, "run_times": {"this_property": ["VASP, r²SCAN ground state with its core levels, 2 runs: 20 s (2 atoms, 21×21×21 k-mesh) and 23 s (4 atoms, 7,290 k-points) on 16 vCPUs.", "VASP, r²SCAN ΔSCF core-level binding energy from a ground state and a core-hole run, 2 runs: 2.2 min (32 atoms, 4×4×4 k-mesh) and 6.3 min (96 atoms, 48 k-points) on 16 vCPUs.", "Together these used 2.5 vCPU-hours.", "Its runs, timed or not, include those on its reference."]}}